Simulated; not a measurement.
{"formula": "Ba3Ga3TaSi2O14", "space_group": "P321", "property": "piezoelectric response", "method": {"name": "r²SCAN, from the Berry phases and stresses of strained cells, the Born charges and the vibrations at Γ, at 0 K", "program": "dft", "known_error": "In our tests of r²SCAN on three crystals like wurtzite, d₃₃ was 2 to 20% from the measured one, and a soft crystal's coefficients, or those whose electrons' and atoms' parts largely cancel, can be much further off."}, "notes": ["The coefficients are the independent ones of one domain, in Voigt's notation, with x along a and y in the plane of a and b. e is for a held strain, and d for a free crystal.", "The values leave out spin–orbit coupling.", "The remaining notes are on the crystal's structure and ground state.", "In a wide-gap oxide of Ti, V, Nb, Ta, Mo or W, the gap in r²SCAN is typically 0 to 15% below the measured edge of absorption, by our tests."], "values": {"largest_longitudinal_e_C_per_m2": 0.47, "largest_longitudinal_d_pC_per_N": 5.4, "largest_shear_d_pC_per_N": 10.9, "size_of_hydrostatic_d_pC_per_N": 0.0, "largest_longitudinal_g_mV_m_per_N": 51.1, "largest_thickness_coupling_k2_percent": 1.4, "largest_shear_thickness_coupling_k2_percent": 4.8, "largest_clamped_film_e31f_C_per_m2": 0.67, "largest_harvesting_figure_GPa": 4.4, "e_C_per_m2": {"e11": -0.47, "e14": -0.02}, "d_pC_per_N": {"d11": -5.4, "d14": -1.1}, "elastic_constants_GPa": {"C11": 153, "C12": 65.3, "C13": 76.2, "C33": 174, "C44": 58.5, "C14": -4.4}}, "structure": {"cell": {"a": 8.538, "c": 5.195}, "sites": [["Ba", "3e", 0.4311, 0, 0], ["Ga", "3f", 0.7441, 0, 0.5], ["Ta", "1a", 0, 0, 0], ["Si", "2d", "1/3", "2/3", 0.4808], ["O", "2d", "1/3", "2/3", 0.7878], ["O", "6g", 0.1074, 0.2171, 0.7741], ["O", "6g", 0.176, 0.7014, 0.3553]], "relaxed_in": "r²SCAN", "starting_structure": "a measured one from the Crystallography Open Database"}, "ground_state": {"method": "r²SCAN", "program": "dft", "energy_above_hull_meV_per_atom": 0, "magnetic_order": "none"}, "notes_on_the_results": {"notes": ["The longitudinal e is largest in size along a, at −0.47 C/m². Of that, +0.09 comes from the electrons with the atoms held, and −0.56 from the atoms' shifts, to which the vibration at 108 cm⁻¹ (39% O, 37% Ga and 20% Ba, by kinetic energy) gives −0.31.", "A plate's most nearly longitudinal thickness vibration has a coupling k² of up to 1.4%, with the plate's normal along a. Along it, the static permittivity with the cell held is 11.4, and the stiffness against stretching is 153 GPa. A shear thickness vibration's k² is up to 4.8%, with the normal along (x, y, z) = (0.00, 1.00, 0.06). Its motion is along (x, y, z) = (1.00, 0.00, 0.00), with an e of 0.47 C/m² in size and a stiffness at zero field of 43.1 GPa. The static permittivity along that normal is 11.4.", "In a film that its substrate holds in the plane, the transverse coefficient e₃₁,f, which is the charge on its faces for a stretch in the plane, is up to 0.67 C/m² in size, with the film's normal along a. With that normal, e₃₁,f is +0.67 C/m² for a stretch along (x, y, z) = (0.00, 1.00, −0.07), against +0.23 for one across that. Of the +0.67, −0.13 comes from the electrons with the atoms held, and +0.80 from the atoms' shifts, to which the vibration at 108 cm⁻¹ (39% O, 37% Ga and 20% Ba, by kinetic energy) gives +0.45. The harvesting figure e₃₁,f²/ε is up to 4.4 GPa, with the normal along a, where the film's relative permittivity is 11.6.", "In size, the largest longitudinal d is 5.4 pC/N, along a. The largest voltage coefficient g of a plate with electrodes on its faces, which is d over the free crystal's permittivity, both along its normal, is 51.1 mV m/N, along a. The largest shear coefficient of any cut is 10.9 pC/N in size, with the field along (x, y, z) = (0.00, 1.00, 0.05), and the shear in a plane that contains the field. The crystal isn't polar, so an equal pressure on all sides gives no polarisation."]}, "run_times": {"this_property": ["r²SCAN DFPT Γ-point phonons, permittivity and Born charges with their ground state (23 atoms, 36 k-points, further k-points of its own for the field's response): 76 s on 16 vCPUs (AMD EPYC).", "r²SCAN single point with Berry-phase polarisation, 5 runs (23 atoms, 45 k-points): 46 to 69 s each on 4 vCPUs (AMD EPYC), summing to 5.2 min.", "Together these used 41 vCPU-minutes."]}}